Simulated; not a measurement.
{"formula": "La2MgNi3Sb4", "space_group": "P-4m2", "property": "relaxed structure and formation energy", "method": {"name": "r²SCAN", "program": "dft", "known_error": "On compounds other than oxides and halides in our tests, it missed measured formation enthalpies by 0.06 eV per atom and volumes by 1.6% on average. Its competing phases and elements may have used any of our builds. Put on one zero, their energies agreed within 0.13 meV per atom in nine of ten, but about one magnetic run in fifty ended in another state."}, "notes": ["A learned potential took the relaxation's first steps, and DFT finished it. No distortion of lower symmetry was looked for, except any that an order of spins or orbitals brings, so the crystal may be unstable against one.", "The values with spin–orbit coupling rest on a further run, with no atom moved. All the others leave it out.", "The hull is built from a list of measured and predicted phases of these elements, in the same method. Most of those were relaxed by a learned potential and then loosely by DFT, which in a few left the potential's cell as it was.", "In our tests the cohesive energies of 22 transition metals missed by 0.4 eV per atom on average, and a compound carries its elements' errors in proportion.", "The states at the Fermi level are averaged over about 0.1 eV.", "A label such as Ni1 counts that element's sites, in the structure's order.", "Our list of phases has no other structure of this formula, so none was compared."], "structure": {"cell": {"a": 4.528, "c": 10.542}, "sites": [["La", "2g", 0, 0.5, 0.2597], ["Mg", "1a", 0, 0, 0], ["Ni", "1b", 0.5, 0.5, 0], ["Ni", "2g", 0, 0.5, 0.6125], ["Sb", "1c", 0.5, 0.5, 0.5], ["Sb", "1d", 0, 0, 0.5], ["Sb", "2g", 0, 0.5, 0.8536]], "relaxed_in": "r²SCAN", "before_relaxation": {"source": "a calculated one from the Alexandria database", "space_group": "P-4m2", "cell": {"a": 4.533, "c": 10.658}, "sites": [["La", "2g", 0, 0.5, 0.2594], ["Mg", "1a", 0, 0, 0], ["Ni", "1b", 0.5, 0.5, 0], ["Ni", "2g", 0, 0.5, 0.6145], ["Sb", "1c", 0.5, 0.5, 0.5], ["Sb", "1d", 0, 0, 0.5], ["Sb", "2g", 0, 0.5, 0.8528]]}}, "values": {"formation_energy_eV_per_atom": -0.72, "energy_above_hull_meV_per_atom": 90, "cohesive_energy_eV_per_atom": 4.09, "band_gap_eV": 0.0, "states_at_fermi_level_per_eV_per_atom": 0.35, "unenhanced_sommerfeld_coefficient_mJ_per_K2_per_mol_of_atoms": 0.83, "density_g_per_cm3": 7.42, "volume_Å3_per_atom": 21.61, "magnetic_order": "none", "formation_energy_with_spin_orbit_eV_per_atom": -0.718, "band_gap_with_spin_orbit_eV": 0.0, "states_at_fermi_level_with_spin_orbit_per_eV_per_atom": 0.35, "dimensions_of_bonding": 3, "is_polar": false, "nearest_neighbours_Å": {"Ni–Sb": 2.54, "Mg–Sb": 2.74, "La–Sb": 3.4}, "neighbours": {"La": "8 Sb (4 at 3.40 and 4 at 3.42 Å), 6 Ni (4 at 3.47 and 2 at 3.55 Å) and 2 Mg at 3.55 Å", "Mg": "4 Sb at 2.74 Å, 4 Ni at 3.20 Å and 4 La at 3.55 Å", "Ni1": "4 Sb at 2.74 Å, 4 Mg at 3.20 Å and 4 La at 3.55 Å", "Ni2": "5 Sb (1 at 2.54 and 4 at 2.56 Å) and 4 La at 3.47 Å", "Sb1 and Sb2": "4 Ni at 2.56 Å, 4 Sb at 3.20 Å and 4 La at 3.40 Å", "Sb3": "3 Ni (1 at 2.54 and 2 at 2.74 Å), 2 Mg at 2.74 Å and 4 La at 3.42 Å"}, "shortest_distances_of_other_pairs_Å": {"Ni–Ni": 3.98}, "lowest_mixture_of_other_formulas": [{"formula": "LaNi2Sb2", "space_group": "P4/nmm", "share_of_atoms": 0.5, "formation_energy_eV_per_atom": -0.742, "structure_is_by_analogy": true}, {"formula": "MgNiSb", "space_group": "F-43m", "share_of_atoms": 0.3, "formation_energy_eV_per_atom": -0.439, "structure_is_from": "the Materials Project"}, {"formula": "LaSb", "space_group": "Fm-3m", "share_of_atoms": 0.2, "formation_energy_eV_per_atom": -1.534, "structure_is_from": "the Materials Project"}], "energy_above_that_mixture_meV_per_atom": 90}, "notes_on_the_results": {"notes": ["The formation energy is relative to double hcp La, hcp Mg, ferromagnetic fcc Ni and rhombohedral Sb.", "No lower state came from starting with parallel or opposed spins."]}, "run_times": {"relaxation_and_ground_state": ["The learned potential PET-OMat, first guess at the structure, which DFT may not use (10 atoms): 13 s on 4 vCPUs (AMD EPYC).", "r²SCAN single point, 10 runs: from 17 s (10 atoms, 144 k-points, light settings) to 55 s (20 atoms, 72 k-points, spin-polarised, light settings) on 4 vCPUs (Intel Xeon), summing to 7.0 min.", "r²SCAN single point (20 atoms, 72 k-points, spin-polarised, light settings): 11 s on 16 vCPUs (AMD EPYC).", "r²SCAN relaxation, 2 runs (10 atoms): 9 s (196 k-points, 5 steps) and 11 s (384 k-points, 4 steps) on 16 vCPUs (AMD EPYC).", "r²SCAN single point with band energies (10 atoms, 196 k-points, bands at 121 k-points): 9 s on 16 vCPUs (AMD EPYC).", "r²SCAN single point with density of states (10 atoms, 147 k-points, 1,176-point k-mesh for the density of states): 35 s on 16 vCPUs (Intel Xeon).", "r²SCAN+SOC single point with density of states (10 atoms, 147 k-points, 1,176-point k-mesh for the density of states): 62 s on 16 vCPUs (Intel Xeon).", "Together these used 65 vCPU-minutes."]}}